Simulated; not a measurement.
{"material": "amorphous SiO₂/largely crystalline HfO₂ with an oxide layer of 50% Sc and 50% Ta, at 10.9×10¹⁴ cations/cm²", "family": "thinner and thicker dipole layers between amorphous silica and largely crystalline hafnia", "design": {"dopant": "Ta", "codopant": "Sc", "share": 50, "cations": 12}, "added_cations_1e14_per_cm2": {"Sc": 5.44, "Ta": 5.44}, "method": "Learned potentials made this structure. NEP89 quenched the two films, and PET-MAD relaxed them, and then, with every mass set to 25 u, melted the middle of the stack at 5000 K, held it at 3200 K for 4.5 ps, cooled it to 1400 K in 9 ps and then to 100 K, and relaxed it. r²SCAN at 500 eV (PAW, Γ point, dipole correction) then relaxed it for up to 12 steps, towards 0.12 eV/Å. Atoms tagged 0 stayed where the potentials put them, and those tagged 2 moved as one body. The undoped stacks' and crystalline oxides' values were calculated beforehand in the DFT code, with the same PAW files. A threshold shift is the vacuum step of a blank, which is the same stack with a layer of HfO₂, less this stack's. The blank's layer has as many cations as this one. What HSE06 adds to the blank is taken from a blank with eight. No cell was tested for whether bonds still join the silica to the hafnia.", "check_against_measurements": "At this dose the method failed its check. With La, Al and Y, mean shifts from the blank were 0.37 V off, where predicting no shift gives 0.29, though the three came out in the measured order. From the stack with no layer, which wasn't the check's zero, they were 0.20 V off. The measured values were interpolated or scaled from other doses, and the other elements and quantities are unchecked at this one. Measured with Sc alone, in other stacks: −0.05 V for a whole film of its oxide, with fixed charge taken out (Adachi et al., ECS Transactions 11(4), 157, 2007). Measured with Ta alone, in other stacks: about +0.1 V from a cap of unknown dose (Sato et al., VLSI Symposium 2008).", "limits": "There is no silicon channel, gate metal or fixed charge, and the layer was put at the interface by hand. The potentials have no explicit long-range electrostatics. PET-MAD's energies favour large dipoles more than r²SCAN's do, so it probably exaggerates differences between layers. The slab's free faces can set its gap. The melt's height is fixed by an assumed volume for each oxide, which the added thickness mostly repeats.", "note": "This is one small glass. Its step scatters from glass to glass by 0.6 to 1.2 V, depending on the layer, so only the mean of many is a prediction. A state's shares are as the DFT code divides it among the atoms, and another division would give other shares.", "zero_of_the_shifts": "The blank only adds HfO₂ to HfO₂, which should shift nothing, yet its vacuum step lies 0.41 ± 0.05 V from that of the stack with no layer, for an unknown cause. So the zero of these shifts is unsure by about that much, and those from the blank were mostly more negative than the measured ones. This layer's mean shift is negative from the blank and positive from the stack with no layer, so the calculation doesn't show which way it moves a threshold.", "threshold_shift_of_all_cells_V": {"mean": -0.111, "standard_error": 0.075, "cells": 128, "mean_from_the_stack_with_no_layer": 0.299}, "r2SCAN": {"vacuum_step_hafnia_less_silica_eV": -1.113, "slab_gap_eV": 3.726, "highest_filled_state_shares": {"Si": 0.0, "O": 0.94, "Hf": 0.04, "Sc": 0.02, "Ta": 0.0}, "lowest_empty_state_shares": {"Si": 0.01, "O": 0.34, "Hf": 0.02, "Sc": 0.05, "Ta": 0.58}, "threshold_shift_V": 0.067, "largest_force_left_eV_per_angstrom": 0.08, "dopants": {"Sc": {"effective_coordination_number": 5.21, "oxygen_bond_angstrom": 2.076, "share_of_its_oxygens_on_Si": 0.22, "share_of_its_oxygens_on_Hf": 0.44}, "Ta": {"effective_coordination_number": 5.06, "oxygen_bond_angstrom": 1.941, "share_of_its_oxygens_on_Si": 0.35, "share_of_its_oxygens_on_Hf": 0.19}}, "Si_O_Si_bridges": 42, "oxygens_on_one_Si": 12, "O_O_bonds": 0}, "structure_from_the_learned_potentials": {"cell_angstrom": [10.5, 10.5, 31.0], "elements": "Si O O Si Si Si Si O O Si Si O Si O O O O O O Si O O Si O O O O Si O Si O Si O O O O O O Si O O O Si O Si O Si Si O Si O Si Si O O Si O O O O O O O Si O Si O O O O O O O O O Hf Hf Hf O O O Hf O Hf O Hf O Hf Hf Hf O O O Hf O O Hf Hf O O Hf Hf O O O Hf O O Hf O O Hf O O O O O Hf Hf O O Hf O O Hf O O Hf Hf O O O O O O O O O O O Hf O O O O O O O O O Sc O O O O O Sc O O O O O O Sc O Ta O Ta O Sc Ta Ta O Ta Sc O Sc Ta O O", "tags": "000110000011010101110110011001011111011101001111100011011110010010101010121212222212222122112112112121211122111211212122112212222111211211211122111111111111111111111111111111111111", "positions_angstrom": [[0.76, 0.581, 6.107], [4.452, 4.374, 8.273], [8.65, 3.185, 6.996], [3.225, 3.653, 12.432], [9.594, 5.367, 10.486], [4.683, 7.5, 6.806], [5.706, 1.906, 6.2], [0.191, 9.733, 6.814], [2.17, 0.05, 5.454], [8.631, 1.666, 6.407], [5.961, 6.911, 10.737], [4.468, 6.585, 10.299], [9.533, 9.768, 7.956], [1.877, 5.61, 15.291], [4.379, 6.017, 6.194], [0.313, 0.15, 17.04], [1.183, 1.844, 7.032], [0.838, 8.461, 15.58], [6.156, 5.811, 11.902], [10.451, 9.077, 16.786], [5.341, 3.475, 5.935], [5.824, 10.055, 9.353], [6.951, 4.414, 11.957], [3.704, 10.429, 7.71], [3.813, 7.754, 8.162], [4.091, 2.22, 12.462], [8.308, 4.811, 11.247], [9.352, 4.511, 7.6], [2.787, 3.875, 6.296], [0.196, 3.909, 12.752], [4.206, 8.718, 5.816], [3.406, 5.059, 15.152], [10.263, 9.583, 9.394], [7.248, 3.963, 13.471], [8.089, 5.905, 19.669], [8.176, 9.385, 10.814], [7.197, 1.58, 5.657], [5.937, 8.39, 11.402], [3.153, 4.429, 9.338], [3.784, 4.61, 13.615], [8.646, 0.603, 7.649], [3.451, 4.151, 10.913], [1.56, 3.396, 7.244], [2.054, 3.38, 8.789], [3.194, 7.185, 9.537], [0.298, 4.918, 11.479], [1.846, 8.687, 11.981], [5.238, 1.883, 11.315], [2.353, 8.138, 10.505], [7.62, 7.162, 7.955], [9.89, 1.242, 5.414], [4.726, 0.668, 8.74], [6.573, 9.745, 10.786], [10.083, 4.589, 14.101], [8.622, 8.436, 7.952], [9.658, 8.655, 10.601], [6.995, 6.844, 9.46], [4.298, 1.546, 10.021], [1.705, 3.311, 12.818], [9.582, 4.357, 9.196], [0.354, 4.46, 6.965], [8.9, 8.916, 16.371], [4.675, 0.869, 5.48], [4.265, 4.461, 6.649], [0.2, 8.798, 11.832], [3.661, 10.243, 6.084], [2.356, 5.845, 9.182], [8.454, 5.859, 7.371], [9.652, 2.615, 12.745], [5.608, 1.663, 7.817], [6.183, 3.184, 11.19], [6.298, 7.531, 7.068], [4.872, 4.973, 21.842], [6.582, 1.531, 25.584], [7.303, 10.443, 19.879], [5.144, 1.53, 24.058], [6.213, 1.597, 20.292], [10.399, 5.026, 24.054], [6.256, 10.279, 23.771], [9.026, 5.024, 25.522], [3.73, 6.786, 23.579], [10.394, 1.53, 24.055], [3.98, 3.911, 16.154], [5.141, 8.531, 24.064], [3.728, 10.283, 23.576], [7.729, 10.278, 25.156], [8.988, 3.27, 23.571], [3.606, 6.839, 21.411], [7.732, 6.778, 25.156], [7.732, 3.275, 25.154], [7.626, 1.538, 21.751], [8.814, 5.642, 16.616], [3.77, 8.535, 25.536], [1.154, 4.841, 19.663], [7.258, 3.397, 15.916], [8.982, 6.78, 23.571], [3.476, 10.269, 21.489], [8.716, 10.211, 21.444], [1.33, 8.53, 25.583], [10.114, 4.927, 21.953], [2.479, 6.78, 25.161], [8.791, 3.328, 21.461], [6.265, 3.278, 23.763], [10.131, 1.552, 21.934], [7.667, 8.356, 21.353], [3.518, 3.327, 21.45], [1.015, 3.278, 23.763], [6.587, 5.026, 25.584], [0.874, 1.466, 20.347], [10.185, 10.311, 20.056], [0.014, 6.658, 20.161], [2.481, 3.278, 25.157], [4.772, 3.277, 19.81], [3.645, 9.343, 14.865], [1.008, 6.78, 23.77], [4.913, 8.647, 21.822], [1.006, 10.281, 23.77], [8.889, 6.579, 21.475], [2.477, 10.281, 25.16], [9.022, 8.53, 25.526], [2.646, 7.301, 19.653], [6.152, 8.723, 20.022], [3.772, 1.53, 25.532], [3.737, 3.276, 23.575], [6.292, 4.968, 20.08], [6.257, 6.781, 23.772], [1.335, 5.027, 25.583], [10.393, 8.531, 24.056], [5.148, 5.027, 24.059], [2.346, 8.573, 21.764], [5.826, 5.367, 18.033], [10.13, 8.527, 21.895], [8.978, 10.281, 23.569], [7.539, 4.974, 21.814], [4.896, 1.58, 21.878], [6.582, 8.529, 25.586], [2.341, 1.517, 21.728], [4.755, 10.415, 19.847], [1.329, 1.533, 25.585], [10.321, 3.227, 19.942], [0.934, 8.526, 20.215], [4.915, 1.447, 14.824], [3.776, 5.029, 25.528], [9.022, 1.525, 25.529], [0.158, 8.328, 18.201], [2.842, 1.269, 17.418], [5.285, 8.652, 18.042], [2.191, 10.242, 19.723], [4.113, 6.474, 15.591], [2.302, 2.903, 19.61], [3.541, 9.921, 18.114], [7.686, 8.106, 18.581], [5.18, 6.817, 20.039], [0.445, 5.49, 17.958], [2.582, 10.084, 12.239], [2.91, 8.251, 17.16], [6.882, 5.378, 16.384], [2.403, 5.072, 21.31], [6.121, 0.555, 11.694], [9.589, 7.006, 10.281], [6.674, 0.061, 16.715], [2.195, 7.709, 13.267], [3.079, 4.968, 18.491], [4.065, 6.752, 18.096], [7.373, 3.205, 19.867], [7.066, 8.712, 16.927], [10.021, 2.641, 15.78], [3.581, 3.172, 17.947], [5.3, 2.187, 17.643], [0.188, 4.762, 16.116], [6.231, 1.729, 15.992], [8.606, 2.878, 14.354], [1.631, 3.35, 17.022], [2.629, 7.855, 15.185], [9.33, 6.667, 18.287], [6.643, 7.326, 15.831], [3.43, 0.476, 13.738], [1.157, 1.658, 16.284], [7.748, 1.292, 14.587], [1.871, 1.268, 14.686]]}, "structure_after_r2SCAN": {"cell_angstrom": [10.5, 10.5, 31.0], "elements": "Si O O Si Si Si Si O O Si Si O Si O O O O O O Si O O Si O O O O Si O Si O Si O O O O O O Si O O O Si O Si O Si Si O Si O Si Si O O Si O O O O O O O Si O Si O O O O O O O O O Hf Hf Hf O O O Hf O Hf O Hf O Hf Hf Hf O O O Hf O O Hf Hf O O Hf Hf O O O Hf O O Hf O O Hf O O O O O Hf Hf O O Hf O O Hf O O Hf Hf O O O O O O O O O O O Hf O O O O O O O O O Sc O O O O O Sc O O O O O O Sc O Ta O Ta O Sc Ta Ta O Ta Sc O Sc Ta O O", "tags": "000110000011010101110110011001011111011101001111100011011110010010101010121212222212222122112112112121211122111211212122112212222111211211211122111111111111111111111111111111111111", "positions_angstrom": [[0.76, 0.581, 6.107], [4.452, 4.374, 8.273], [8.65, 3.185, 6.996], [3.259, 3.626, 12.379], [9.608, 5.388, 10.47], [4.683, 7.5, 6.806], [5.706, 1.906, 6.2], [0.191, 9.733, 6.814], [2.17, 0.05, 5.454], [8.631, 1.666, 6.407], [5.958, 6.914, 10.743], [4.459, 6.599, 10.312], [9.533, 9.768, 7.956], [1.998, 5.494, 15.186], [4.379, 6.017, 6.194], [0.385, 0.037, 16.988], [1.183, 1.844, 7.032], [0.968, 8.436, 15.448], [6.178, 5.821, 11.912], [10.54, 8.97, 16.662], [5.341, 3.475, 5.935], [5.82, 10.053, 9.35], [6.993, 4.436, 11.994], [3.704, 10.429, 7.71], [3.813, 7.754, 8.162], [4.086, 2.187, 12.407], [8.34, 4.842, 11.266], [9.352, 4.511, 7.6], [2.787, 3.875, 6.296], [0.236, 3.899, 12.656], [4.206, 8.718, 5.816], [3.532, 4.958, 15.065], [10.255, 9.604, 9.395], [7.32, 3.992, 13.511], [8.27, 5.662, 19.489], [8.177, 9.388, 10.814], [7.197, 1.58, 5.657], [5.939, 8.395, 11.402], [3.156, 4.425, 9.32], [3.897, 4.577, 13.516], [8.646, 0.603, 7.649], [3.489, 4.147, 10.876], [1.56, 3.396, 7.244], [2.054, 3.38, 8.789], [3.19, 7.17, 9.521], [0.348, 4.946, 11.42], [1.851, 8.648, 11.932], [5.27, 1.896, 11.299], [2.295, 8.111, 10.439], [7.62, 7.162, 7.955], [9.89, 1.242, 5.414], [4.726, 0.668, 8.74], [6.576, 9.744, 10.781], [10.125, 4.531, 14.018], [8.622, 8.436, 7.952], [9.662, 8.666, 10.602], [6.99, 6.847, 9.459], [4.327, 1.574, 10.003], [1.743, 3.314, 12.781], [9.582, 4.357, 9.196], [0.354, 4.46, 6.965], [9.006, 8.824, 16.181], [4.675, 0.869, 5.48], [4.265, 4.461, 6.649], [0.205, 8.797, 11.832], [3.661, 10.243, 6.084], [2.363, 5.834, 9.15], [8.454, 5.859, 7.371], [9.692, 2.616, 12.577], [5.608, 1.663, 7.817], [6.229, 3.191, 11.235], [6.298, 7.531, 7.068], [5.108, 4.7, 21.634], [6.826, 1.261, 25.369], [7.523, 10.17, 19.664], [5.388, 1.26, 23.843], [6.433, 1.327, 20.084], [10.643, 4.755, 23.839], [6.5, 10.009, 23.556], [9.271, 4.754, 25.307], [3.974, 6.515, 23.364], [10.638, 1.259, 23.84], [4.138, 3.78, 16.006], [5.385, 8.261, 23.849], [3.972, 10.013, 23.361], [7.973, 10.008, 24.941], [9.232, 3.0, 23.356], [3.814, 6.581, 21.209], [7.976, 6.508, 24.941], [7.976, 3.005, 24.939], [7.852, 1.264, 21.534], [8.962, 5.43, 16.454], [4.015, 8.265, 25.321], [1.298, 4.592, 19.543], [7.437, 3.142, 15.862], [9.226, 6.51, 23.357], [3.704, 10.006, 21.282], [8.942, 9.946, 21.234], [1.574, 8.26, 25.368], [10.371, 4.649, 21.698], [2.723, 6.51, 24.946], [9.002, 3.056, 21.246], [6.509, 3.008, 23.548], [10.363, 1.284, 21.723], [7.898, 8.083, 21.114], [3.731, 3.064, 21.25], [1.26, 3.007, 23.548], [6.832, 4.756, 25.369], [1.095, 1.201, 20.134], [10.403, 10.052, 19.86], [0.198, 6.439, 19.974], [2.725, 3.008, 24.942], [4.962, 3.024, 19.599], [3.768, 9.233, 14.768], [1.252, 6.51, 23.555], [5.147, 8.393, 21.609], [1.25, 10.011, 23.555], [9.09, 6.32, 21.282], [2.721, 10.011, 24.945], [9.267, 8.26, 25.312], [2.831, 7.045, 19.471], [6.364, 8.45, 19.8], [4.016, 1.26, 25.317], [3.981, 3.006, 23.36], [6.488, 4.71, 19.874], [6.501, 6.511, 23.558], [1.579, 4.757, 25.368], [10.637, 8.26, 23.841], [5.392, 4.757, 23.844], [2.566, 8.321, 21.572], [5.999, 5.121, 17.832], [10.355, 8.282, 21.699], [9.222, 10.01, 23.354], [7.773, 4.703, 21.623], [5.126, 1.316, 21.666], [6.827, 8.259, 25.371], [2.565, 1.249, 21.518], [4.981, 10.16, 19.633], [1.574, 1.263, 25.37], [10.502, 2.937, 19.724], [1.148, 8.278, 20.014], [5.017, 1.402, 14.636], [4.02, 4.759, 25.313], [9.266, 1.254, 25.314], [0.263, 8.122, 18.015], [2.979, 1.079, 17.24], [5.442, 8.377, 17.838], [2.419, 9.988, 19.518], [4.221, 6.37, 15.533], [2.489, 2.672, 19.433], [3.767, 9.749, 17.902], [7.823, 7.82, 18.323], [5.369, 6.557, 19.836], [0.594, 5.236, 17.835], [2.629, 10.028, 12.141], [3.005, 8.106, 17.051], [7.043, 5.139, 16.163], [2.633, 4.817, 21.125], [6.12, 0.554, 11.688], [9.594, 7.024, 10.255], [6.598, -0.269, 16.352], [2.247, 7.641, 13.172], [3.242, 4.75, 18.346], [4.212, 6.531, 17.92], [7.566, 2.949, 19.671], [7.183, 8.444, 16.672], [10.16, 2.484, 15.603], [3.747, 2.972, 17.774], [5.441, 1.928, 17.448], [0.336, 4.571, 15.99], [6.361, 1.495, 15.789], [8.716, 2.771, 14.244], [1.796, 3.168, 16.849], [2.729, 7.757, 15.086], [9.486, 6.44, 18.115], [6.809, 7.077, 15.554], [3.54, 0.362, 13.622], [1.284, 1.481, 16.152], [7.862, 1.165, 14.362], [1.954, 1.091, 14.538]]}, "run_times": ["melt and quench of 2 cells with the learned potential PET-MAD, 64 runs (180 atoms): 2,666 to 7,675 s each on 4 vCPUs (AMD EPYC, Intel Xeon).", "r²SCAN relaxation, 128 runs (180 atoms): 144 to 955 s each on 16 vCPUs (AMD EPYC, Intel Xeon).", "HSE06 single point, 4 runs (180 atoms): 532 to 933 s each on 16 vCPUs (AMD EPYC)."]}